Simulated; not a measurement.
{"formula": "MgPd3", "space_group": "Pm-3m", "property": "surface energy and work function", "of": {"face": "(1 0 0)", "terminations": ["MgPd, with 2 Pd at 1.97 Å beneath it as cut", "2 Pd, with MgPd at 1.97 Å beneath it as cut"]}, "method": {"name": "r²SCAN on a slab", "program": "dft", "known_error": "In our r²SCAN tests, work functions were 0.2 eV too low on average and up to 0.7 (37 faces of 16 crystals), and five elements' mean surface energies within 21% of measurement; compounds' are untested."}, "notes": ["The surface stress is rough: in our test on one face of a metal, it went from 0.8 to 1.9 N/m with the mesh and the thickness.", "The cut breaks 25.9 Mg–Pd (2.78 Å) and 25.9 Pd–Pd (2.78 Å) bonds per nm², for the two new faces together.", "The slab's two sides differ, so its energy and stress are their means, and any pair of numbers is in the order of the terminations.", "The slab is bare and stoichiometric. A learned potential (PET-OMat) chose its cut and starting positions, from which r²SCAN relaxed it, with its middle held. A reconstruction may have been missed, and no other thickness was tried.", "The remaining notes are on the crystal's structure and ground state.", "A real form can lie above another if it is made at high pressure or temperature. DFT can also misrank two forms, as r²SCAN puts rutile above anatase, and hcp Co above bcc."], "caution": "The crystal's structure or ground state is in some doubt; see the notes after the results.", "values": {"mean_surface_energy_J_per_m2": 1.57, "work_function_eV": [4.36, 4.95], "mean_tensile_surface_stress_averaged_over_directions_N_per_m": 2.0, "outer_atoms_move_out_from_slab_middle_A": [{"Mg": 0.0, "Pd": -0.03}, {"Pd": -0.05}]}, "structure": {"cell": {"a": 3.931}, "sites": [["Mg", "1a", 0, 0, 0], ["Pd", "3c", 0, 0.5, 0.5]], "relaxed_in": "r²SCAN", "starting_structure": "a calculated one from the Materials Project", "slab": {"atoms": 16, "thickness_A": 15.7, "surface_cell": {"a": 3.93, "b": 3.93, "gamma": 90.0}}}, "ground_state": {"method": "r²SCAN", "program": "dft", "energy_above_hull_meV_per_atom": 8, "magnetic_order": "none"}, "notes_on_the_results": {"notes": ["The remaining notes are on the crystal's structure and ground state.", "The crystal lies 8 meV per atom above another structure of this formula, one from the Materials Project in space group I4/mmm."]}, "run_times": {"this_property": ["The learned potential PET-OMat, first guess at the structure, which DFT may not use (4 atoms): 9 s on 4 vCPUs (Intel Xeon).", "The learned potential PET-OMat, screening and relaxations of candidate slabs, 3 runs (at most 112 atoms): from 28 s (1 face) to 50 s (8 faces) on 16 vCPUs, summing to 1.9 min.", "r²SCAN relaxation in a fixed cell, 4 runs (cell with vacuum): from 20 s (28 atoms, 49 k-points, 4 steps) to 1.9 min (48 atoms, 35 k-points, 5 steps) on 16 vCPUs, summing to 3.6 min.", "r²SCAN single point, 6 runs: from 12 s (4 atoms, 3,332 k-points) to 3.0 min (16 atoms, 196 k-points, cell with vacuum) on 4 vCPUs (Intel Xeon), summing to 7.5 min.", "r²SCAN single point, 2 runs (cell with vacuum): 71 s (24 atoms, 140 k-points) and 1.7 min (48 atoms, 70 k-points) on 16 vCPUs (Intel Xeon).", "Together these used 2.8 vCPU-hours.", "These runs were for 4 cuts of its faces together."]}}